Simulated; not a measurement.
{"formula": "Pd3Au8", "space_group": "C2/m", "property": "Mössbauer parameters", "of": {"nucleus": "197Au"}, "method": {"name": "r²SCAN", "program": "dft", "known_error": "Those of linear gold(I) were 11 to 38% too small, and those of square-planar gold(III) up to 1.9 mm/s off, most of all where the measured one is near zero."}, "notes": ["Spin–orbit coupling is left out, which can move the gradients at and beside Au. In our tests it moved some heavy elements' by next to nothing, and Bi's in Bi₂Se₃ by over half."], "caution": "Some of these results are doubtful; see the notes after them.", "values": {"sites": {"Au1": {"isomer_shift_mm_per_s": null, "quadrupole_splitting_mm_per_s": -0.14, "Vzz_1e21_V_per_m2": -1.34, "asymmetry": 0.22, "Vzz_axis": "at 44° to its shortest bond (to Au)"}, "Au2": {"isomer_shift_mm_per_s": null, "quadrupole_splitting_mm_per_s": -0.13, "Vzz_1e21_V_per_m2": -1.22, "asymmetry": 0, "Vzz_axis": "at 45° to its shortest bond (to Pd)"}, "Au3": {"isomer_shift_mm_per_s": null, "quadrupole_splitting_mm_per_s": -0.15, "Vzz_1e21_V_per_m2": -1.37, "asymmetry": 0.61, "Vzz_axis": "along its bonds to Au and Pd"}, "Au4": {"isomer_shift_mm_per_s": null, "quadrupole_splitting_mm_per_s": 0.27, "Vzz_1e21_V_per_m2": 2.58, "asymmetry": 0.16, "Vzz_axis": "at 51° to its shortest bond (to Au)"}}}, "structure": {"cell": {"a": 9.023, "b": 4.088, "c": 10.351, "beta": 105.21}, "sites": [["Pd", "2a", 0, 0, 0], ["Pd", "4i", 0.0924, 0, 0.6355], ["Au", "4i", 0.1801, 0, 0.2733], ["Au", "4i", 0.2734, 0, 0.9089], ["Au", "4i", 0.3654, 0, 0.5447], ["Au", "4i", 0.4532, 0, 0.1826]], "relaxed_in": "r²SCAN", "starting_structure": "a calculated one from the Alexandria database"}, "ground_state": {"method": "r²SCAN", "program": "dft", "energy_above_hull_meV_per_atom": 0, "magnetic_order": "none"}, "notes_on_the_results": {"notes": ["The parameters are for atoms at rest. Velocities are for the γ ray of 77.3 keV. The splitting has the sign of eQVzz, for the ground level's tabulated quadrupole moment Q of +547 mb (Stone, IAEA, INDC(NDS)-0833, 2021). A site's number counts its element's sites in the structure's order.", "At Au1 the isomer shift comes out as −0.32 mm/s.", "At Au1, a coarser mesh of k-points changes the quadrupole splitting by 0.02 mm/s.", "At Au2 the isomer shift comes out as −0.29 mm/s.", "At Au2, a coarser mesh of k-points changes the quadrupole splitting by 0.02 mm/s.", "At Au3 the isomer shift comes out as −0.20 mm/s.", "At Au3, a coarser mesh of k-points changes the quadrupole splitting by 0.02 mm/s.", "At Au4 the isomer shift comes out as −0.43 mm/s.", "At Au4, a coarser mesh of k-points changes the quadrupole splitting by 0.02 mm/s.", "By Löwdin's projections in the DFT code, Au1's d orbitals hold 9.76 electrons, and dxy + dx²−y² − (dxz + dyz)/2 − dz² is 0.00, with z along the axis of Vzz; Au3's d orbitals hold 9.76 electrons, and dxy + dx²−y² − (dxz + dyz)/2 − dz² is 0.00, with z along the axis of Vzz; Au4's d orbitals hold 9.76 electrons, and dxy + dx²−y² − (dxz + dyz)/2 − dz² is +0.01, with z along the axis of Vzz. These counts move charge from anions to cations, so they compare only between sites with like neighbours, and to about 0.03 electron. A positive imbalance makes Vzz more positive, but uneven p orbitals, which aren't counted, often outweigh it.", "The isomer shift is against a source in Pt, from the density at the nucleus by a straight line that is fitted to the measured shifts of 12 sites. It misses those by nearly a fifth of their range, so the shift isn't given as a value."]}, "run_times": {"this_property": ["r²SCAN single point with electric field gradients (11 atoms, 1,080 k-points): 29 s on 16 vCPUs (Intel Xeon).", "r²SCAN single point with electric field gradients on a coarser k-mesh as a check (11 atoms, 540 k-points): 35 s on 4 vCPUs (Intel Xeon).", "r²SCAN single point (11 atoms, 540 k-points): 59 s on 16 vCPUs (AMD EPYC).", "Together these used 26 vCPU-minutes."]}}